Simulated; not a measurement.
{"property": "binding of a point defect to a dislocation", "host": "GaP", "host_structure": "zinc-blende", "dislocation": "90° Shockley partial", "burgers_vector": "1/6⟨112⟩, 2.23 Å long", "line": "⟨110⟩", "glide_plane": "{111}", "core": "P core", "form": "glide set, with the double-period reconstruction", "defect": "interstitial Ni", "series": ["Interstitials at the 90° Shockley partial (P core; double period) in GaP, by defect", "Interstitial Ni at the dislocations of GaP, by dislocation"], "definition": "The defect's energy in the perfect crystal less that at its best place found at the core, each over the same cell without it, so that a positive value means attraction. The defect is defined by the atoms added and removed, and may take any shape. The main value has the Fermi level at the middle of each method's own gap, and on each side the charge that HSE06 makes stable there, among those found. The cores' own bands keep their filling.", "cell": "A periodic cell of 576 atoms, 15.4 Å long along the line, has two straight dislocations of opposite sign, joined by a ribbon of intrinsic stacking fault. Each lies 19 Å from the nearest other, and the cell was strained to cancel its mean stress, except along the line. The two cores are chemically unlike, and can carry opposite charges, which shifts each one's electrostatic potential. One dislocation takes the defect.", "method": "Plane-wave PAW DFT in our DFT code, at 0 K, with no vibrations or spin–orbit coupling. Every run has a cutoff of 330 eV (the middle of its fade, and below the program's default for many elements) and Gaussian smearing of 0.01 eV. r²SCAN relaxed the structures, at its own lattice. The values in HSE06 and a dielectric-dependent r²SCAN hybrid (10.7% exact exchange, which is 1/ε∞ in r²SCAN) are single points on those. Each supercell's energy follows our DFT code's search for lower electronic states, magnetic ones included. The reference is a perfect supercell of 576 atoms with the same length along the line. Forces are under 0.02 eV/Å, at the k-point (¼, ¼, ¼). Charged cells have Kumagai and Oba's correction, with r²SCAN's static permittivity (a mean of 11.4), and the two cells are aligned by the potential at the atoms farthest from the cores. A charge counts only where our own test finds its carriers bound to the defect, and not spread through the cell or along a core. A carrier that only a hybrid's own relaxation would trap is missed.", "search": "At the core the learned potential PET-OMat made 96 relaxations, from unlike hollows and other places and from random leaps. At each charge of the main search another learned potential relaxed 76 starts. In 192 more in all, the interstitial had changed places with a near atom. DFT relaxed 43 structures: the lowest of those, and at other charges its own lowest and some with a bond opened, and some for their likeness to the crystal's best. The perfect crystal was searched likewise, with 13 in DFT.", "known_errors": "This kind of calculation missed its small check against measurements. In Si, r²SCAN binds neutral O 44% and neutral B 90% more strongly than measured, and neutral Au 53% more weakly, though measurements average over sites. A weaker check of sites, mostly against images of nitride alloys, passed with 9 of 10: in eight cases in GaN, AlN and diamond (four from one experiment) r²SCAN puts the solute on the observed side of the core, as its size alone would, and in GaN it picks the dislocation that gathers more Al, but not the one that gathers more Mg. Binding energies in other hosts, and the charge levels, are unchecked. In 15 repeats, a cell with 1.8 times the atoms changed r²SCAN's binding by 0.025 eV (3%) on average, and by up to 0.08 eV (20%) for a charged dopant in GaAs. In 5, a longer line changed it by 0.016 eV (1%) on average. In 29 random cases, two searches from different seeds, one twice as wide and neither with exchanges of atoms, gave main values within 0.05 eV in 25. For a vacancy and an interstitial in SiC they differed by 0.6 and 0.7 eV (19 and 66%). In 6 cases the energy at some charge differed by over 0.1 eV, so the other charges and the levels are less sure. On 67 bindings in 14 semiconductors, r²SCAN in VASP differed by 0.024 eV (2%) on average, and at most by 0.18 eV (43%), for Cu in InP. That leaves out five in which VASP ended in another spin state, and those in which it gave no value. In 58 tests of r²SCAN, PBEsol and RPBE on small cells, these settings gave forces within 0.5% of those at 600 eV with the default cores.", "doubts": ["A charged defect's binding here includes the electrostatic potential of a charged line, which depends on the distance to the other core, and in a real crystal on its screening.", "Some of these results are doubtful; see the notes after them."], "charge": {"at_the_core": -2, "in_the_perfect_crystal": 0}, "binding_energy_eV": {"r²SCAN": 1.45, "HSE06": 1.12, "dielectric-dependent r²SCAN hybrid": 1.38}, "agreement": "All find attraction. They span 0.33 eV, or 25% of their mean size.", "by_charge": {"+2": {"r²SCAN at the core": "changes the other dislocation's bonds, probably by passing carriers to it", "r²SCAN in the perfect crystal": "leaves holes in a band"}, "+1": {"r²SCAN at the core": "leaves holes in a band", "r²SCAN in the perfect crystal": "3 P + 3 Ga at 2.24–2.48 Å, 1.0 μB"}, "0": {"r²SCAN at the core": "3 P + 2 Ga at 2.24–2.33 Å, 0.0 μB", "r²SCAN in the perfect crystal": "3 P + 3 Ga at 2.26–2.43 Å, 0.0 μB", "binding_eV": {"r²SCAN": 0.81, "HSE06": 0.76}}, "−1": {"r²SCAN at the core": "3 P + 1 Ga at 2.14–2.27 Å, 1.0 μB", "r²SCAN in the perfect crystal": "3 P + 1 Ga at 2.17–2.28 Å, 1.0 μB, and metastable, as freeing carriers to a band gains 0.97 eV"}, "−2": {"r²SCAN at the core": "3 P + 1 Ga at 2.11–2.26 Å, 0.0 μB", "r²SCAN in the perfect crystal": "3 P + 1 Ga at 2.14–2.24 Å, 0.0 μB, and metastable, as freeing carriers to a band gains 0.79 eV"}, "−3": {"r²SCAN at the core": "3 P + 1 Ga at 2.12–2.23 Å, 1.0 μB, but not stable while the clean core is neutral, so the core itself may hold these carriers", "r²SCAN in the perfect crystal": "not calculated"}}, "charge_levels": {"about": "Transitions between the charges that count, in eV above the perfect crystal's valence edge, so with no shallow, hydrogen-like ones. HSE06 has only the charges that r²SCAN makes stable in or near its gap, at the core or in the crystal. The core's are given only within the window in which the clean core stays neutral, as judged by the clean array's bands and by opening a bond to trap two carriers. Here it's narrowed by a deeper trap, which separate runs found by relaxing a guest's charged form without the guest.", "r²SCAN": {"crystal's_gap": 1.85, "in_the_perfect_crystal": {"+1/0": 0.22}, "window": [0.45, 0.92], "at_the_core": {"0/−2": 0.61}, "binding_eV_with_the_Fermi_level_at_the_window's_ends": [0.81, 1.44]}, "HSE06": {"crystal's_gap": 2.23, "in_the_perfect_crystal": {"+1/0": 0.7}, "window": [0.52, 1.25], "at_the_core": {"0/−2": 0.94}, "binding_eV_with_the_Fermi_level_at_the_window's_ends": [0.58, 1.38]}}, "by_place": {"about": "r²SCAN's binding at each unlike place that it relaxed, with the charge 0 there and in the perfect crystal. It leaves out 3 where the defect didn't hold that charge or the other dislocation changed, which may be lower.", "columns": ["x from the core's middle (Å)", "y", "the clean site's volume (% over the crystal's)", "nearest atoms", "binding (eV)"], "rows": [[-0.2, 1.8, 4.1, "3 P + 2 Ga at 2.24–2.33 Å", 0.81], [2.3, 1.8, 4.7, "3 P + 2 Ga at 2.19–2.41 Å", 0.81], [1.3, 1.0, 3.9, "3 P + 1 Ga at 2.12–2.30 Å", 0.73], [3.2, 1.7, 3.2, "3 P + 3 Ga at 2.16–2.53 Å", 0.72], [0.3, 1.8, 4.1, "3 P + 2 Ga at 2.25–2.39 Å", 0.72], [-1.0, 1.0, 3.8, "3 P + 1 Ga at 2.12–2.30 Å", 0.63]]}, "structures_in_r²SCAN": {"about": "Of the main states. Atoms are given in Å from the guest, with z along the line, and at the core y normal to {111}. The crystal's nearest neighbours are 2.36 Å apart. An interstitial's clean site is the six nearest atoms of the clean cell. A Löwdin charge depends on its basis, and suits only a comparison of the two places.", "clean_core": {"period_ang": 7.71, "in_7.71_ang_of_line": {"rings_of_3_4_5_or_7_atoms": {"5": 4, "7": 8}, "atoms_without_their_four_usual_neighbours": {"P bonded to 3 Ga and 1 P": 4}}, "shortest_and_longest_bonds_ang": {"Ga–P": [2.29, 2.49], "P–P": [2.25, 2.25]}, "least_and_greatest_bond_angle_deg": [93, 133]}, "at_the_core": {"ang_from_the_core's_middle": 0.9, "side": "level with its middle", "clean_site's_Voronoi_volume_percent_over_the_crystal's": 1.0, "electron's_potential_energy_at_the_clean_site_over_the_far_atoms'_eV": -0.62, "nearest_atoms": "3 P + 1 Ga at 2.11–2.26 Å", "host_atoms_that_moved_over_0.3_bonds": 2, "Lowdin_charge_e": 0.54, "moment_added_to_the_cell_muB": 0.0, "charge_correction_eV": 0.27, "atoms": ["Ni 0.00 0.00 0.00", "P 0.24 -0.17 2.09", "P -2.05 -0.23 -0.56", "Ga 1.98 0.85 -0.55", "P 0.57 -0.14 -2.18", "Ga 0.85 -2.41 1.50", "Ga -3.00 0.73 1.29", "P 1.26 3.13 -0.55", "Ga -2.29 -2.52 -0.58", "Ga 0.96 -2.42 -2.37", "P -1.82 -0.21 3.08", "Ga -2.62 0.70 -2.60", "P 1.99 -3.19 -0.43", "P -1.25 -3.38 1.33", "Ga -0.02 3.72 1.39", "Ga 1.72 0.77 3.63", "P -2.40 3.05 1.34", "P 4.09 -0.01 -0.60"]}, "in_the_perfect_crystal": {"nearest_atoms": "3 P + 3 Ga at 2.26–2.43 Å", "host_atoms_that_moved_over_0.3_bonds": 0, "Lowdin_charge_e": 0.52, "moment_added_to_the_cell_muB": 0.0, "relaxation_volume_from_the_cell's_pressure_ang3": 6.0, "atoms": ["Ni 0.00 0.00 0.00", "P -0.36 1.07 1.96", "P -0.36 1.07 -1.96", "P 0.77 -2.12 0.00", "Ga -0.40 -1.35 1.98", "Ga -1.55 1.87 0.00", "Ga -0.40 -1.35 -1.98", "P 2.96 1.05 0.00", "Ga 1.87 1.85 1.94", "Ga 1.87 1.85 -1.94", "Ga 2.99 -1.32 0.00", "P -2.62 -2.12 1.94", "P -2.62 -2.12 -1.94", "P -3.74 1.05 0.00", "Ga -3.71 -1.31 0.00"]}}, "notes_on_the_results": {"doubts": ["In r²SCAN the clean cell would itself take up charge at that Fermi level, so the neutral line isn't the true reference there."]}, "run_times": ["r²SCAN relaxation of the host alone in the dipole's cell, with a search for lower electronic states, in our DFT code (576 atoms): 44 s on one H200.", "a search of a defect's sites and shapes, with the learned potential PET-OMat, 2 runs (576 atoms): 198 to 229 s each on 16 vCPUs (AMD EPYC, Intel Xeon).", "r²SCAN relaxation of the defect in the dipole's cell, with a search for lower electronic states, in our DFT code, 43 runs (577 atoms): 67 to 248 s each on one H100.", "relaxations with a learned potential, and not DFT, 15 runs (577 atoms): 7 to 26 s each on one shared H100.", "r²SCAN relaxation of the host after the guest has left, in the dipole's cell, with a search for lower electronic states, in our DFT code, 6 runs (576 atoms): 62 to 75 s each on one H100.", "HSE06 single point of the defect in the dipole's cell, with a search for lower electronic states, in our DFT code, 4 runs (577 atoms): 123 to 167 s each on one H100.", "HSE06 single point of the host alone in the dipole's cell, with a search for lower electronic states, in our DFT code (576 atoms): 79 s on one H200.", "r²SCAN relaxation of carriers that the clean core traps, in the dipole's cell, with a search for lower electronic states, in our DFT code, 2 runs (576 atoms): 50 to 233 s each on one H100.", "HSE06 single point of carriers that the clean core traps, in the dipole's cell, with a search for lower electronic states, in our DFT code (576 atoms): 93 s on one H100.", "dielectric-dependent r²SCAN hybrid single point of the defect in the dipole's cell, with a search for lower electronic states, in our DFT code (577 atoms): 158 s on one H100.", "dielectric-dependent r²SCAN hybrid single point of the host alone in the dipole's cell, with a search for lower electronic states, in our DFT code (576 atoms): 105 s on one H200.", "r²SCAN relaxation of the host alone in the perfect supercell, with a search for lower electronic states, in our DFT code (576 atoms): 35 s on one H200.", "r²SCAN relaxation of the defect in the perfect supercell, with a search for lower electronic states, in our DFT code, 9 runs (577 atoms): 55 to 175 s each on one H200.", "r²SCAN relaxation of the defect in the perfect supercell, with a search for lower electronic states, in our DFT code, 4 runs (577 atoms): 59 to 118 s each on one H100.", "HSE06 single point of the defect in the perfect supercell, with a search for lower electronic states, in our DFT code, 2 runs (577 atoms): 114 to 336 s each on one H200.", "HSE06 single point of the host alone in the perfect supercell, with a search for lower electronic states, in our DFT code (576 atoms): 79 s on one H200.", "dielectric-dependent r²SCAN hybrid single point of the defect in the perfect supercell, with a search for lower electronic states, in our DFT code (577 atoms): 140 s on one H200.", "dielectric-dependent r²SCAN hybrid single point of the host alone in the perfect supercell, with a search for lower electronic states, in our DFT code (576 atoms): 112 s on one H200."]}